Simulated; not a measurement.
{"formula": "ScCoNiSi2", "space_group": "I-4m2", "property": "optical response and colour of a metal", "method": {"name": "r²SCAN", "program": "dft", "known_error": "In our tests on 21 metals, its reflectance near 633 nm missed the measured one by 4 percentage points in the median, but by 19 to 28 in copper, TiN and AuAl₂, and in an earlier test by 38 in VN."}, "notes": ["The spectrum is that of independent particles, without local fields or spin–orbit coupling. The free electrons' damping isn't calculated, but taken as 0.1 eV. The transitions between bands are smeared by 0.1 eV, and their lifetimes, which would smooth peaks and dips, are left out.", "A reflectance is a flat surface's at normal incidence, and the colour is that of its mirror reflection in daylight. They and ε are means over polarisations. The film is free-standing and has that mean ε, and the sunlight is AM1.5G. The sphere is far smaller than the wavelength, and a value for a range is a mean over photon energy. The dip is the lowest clear local minimum from 390 to 750 nm, and its place is only rough.", "These are the figures of the magnetic order that is given, and can change much with that order. The plasma energy and colour can be far off if the moments are false.", "The lowest plasmon is taken as the first energy at which ε₁ rises through zero with an ε₂ under 2, or under 5 if that zero is sharp. The strongest peak of energy loss can lie far higher. Over 8 eV ε₁ often grazes zero, so the plasmon can be many eV wide, and another zero could have counted. Its energy hasn't been tested against measurement.", "The remaining notes are on the crystal's structure and ground state.", "r²SCAN puts the magnetic metals Cr, Fe and Co too low in energy beside many of their compounds, so one that has been made can seem unstable, most of all where that element is among its competing phases.", "r²SCAN can give a metal moments that are too large, or that the real one lacks, and can choose the wrong order."], "values": {"unscreened_plasma_energy_of_free_electrons_eV": 4.96, "least_unscreened_plasma_energy_over_polarisations_eV": 4.34, "polarisation_of_plasmon_and_onset": "along c", "lowest_plasmon_eV": 18.41, "interband_onset_eV": null, "reflectance_percent": {"450 nm": 40, "550 nm": 38, "633 nm": 48, "650 nm": 50}, "permittivity_at_633_nm": {"ε1": -1.7, "ε2": 11}, "dip_in_reflectance": {"wavelength_nm": 520, "reflectance_percent": 37}, "interband_ε2": {"0.5 eV": 39, "0.75 eV": 34, "1 eV": 24, "1.25 eV": 19, "1.5 eV": 19, "2 eV": 11, "3 eV": 13, "5 eV": 7.9}, "plasmonic_quality_−ε1/ε2_at_633_nm": 0.15, "colour_CIELAB": {"L*": 70, "a*": 7, "b*": 0, "C*": 7}, "sunlight_absorbed_by_an_opaque_piece_percent": 45, "daylight_through_a_10_nm_film_percent": 40, "width_of_hyperbolic_range_eV": 0.0, "absorption_of_a_small_sphere_in_water_um2_per_um3": {"400 to 700 nm": 18, "700 to 1350 nm": 6.9}, "mean_interband_ε2_from_800_to_2500_nm": 27}, "structure": {"cell": {"a": 3.791, "c": 9.511}, "sites": [["Sc", "2a", 0, 0, 0], ["Co", "2c", 0, 0.5, 0.25], ["Ni", "2d", 0, 0.5, 0.75], ["Si", "4e", 0, 0, 0.3767]], "relaxed_in": "r²SCAN", "starting_structure": "a calculated one from the Alexandria database"}, "ground_state": {"method": "r²SCAN", "program": "dft", "energy_above_hull_meV_per_atom": 1, "magnetic_order": "ferromagnetic"}, "notes_on_the_results": {"notes": ["The free electrons' plasma energy is 4.96 eV (4.3 across c and 6.0 along c). The plasmon is given for light polarised along c, where the crystal conducts best. That polarisation's ε₁ first rises through zero at 2.09 eV, but with an ε₂ of 6.9 that is too damped to count as a plasmon. The lowest zero that is sharp, or has little loss, is the plasmon at 18.41 eV.", "Up to 8 eV, the mean ε₂ of the transitions between bands has local peaks of 41 at 0.6 eV and 13 at 3.2 eV. For light polarised along c, the ε₂ of the transitions between bands is already over 1 at 0.3 eV, the lowest energy that is looked at, so no onset is given. A clear window, in which it stays under 1 just above the plasmon, is looked for only where the plasmon lies under 5 eV.", "At 633 nm, depending on the polarisation, it reflects 49% across c and 46% along c, a contrast of 3 points.", "Between 0.5 and 5 eV, a small sphere of it in water absorbs with its most prominent peak at 2.04 eV, where its cross-section for each volume is 20 μm² per μm³ and ε is −0.96 + 7.0i for the polarisation that absorbs most. By 5 eV that cross-section has risen further, to 47. The sphere's plasmon needs ε₁ near −3.5 and a small ε₂.", "From 5.52 eV to 6.02 eV, ε₁ is negative for one polarisation and positive for another, and that is the widest of several such stretches. But to count as hyperbolic it has to be larger in size than ε₂ in both, and no such range is 0.05 eV wide. Within that stretch it comes nearest at 5.82 eV, where ε is 0.89 + 9.2i across c and −0.74 + 7.7i along c."]}, "run_times": {"this_property": ["r²SCAN single point with independent-particle optics (5 atoms, 1,568 k-points, 784-point k-mesh for the optics, 66 bands, k·p interpolation between the k-points, spin-polarised): 1.7 min on 4 vCPUs (AMD EPYC)."]}}